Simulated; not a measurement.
{"material": "amorphous SiO₂/largely crystalline HfO₂ with an oxide layer of 50% Ba and 50% Dy", "family": "dipole layers between amorphous silica and largely crystalline hafnia", "design": {"dopant": "Dy", "codopant": "Ba", "share": 50}, "added_cations_1e14_per_cm2": {"Ba": 3.63, "Dy": 3.63}, "method": "Learned potentials made this structure. NEP89 quenched the two films, and PET-MAD relaxed them, and then, with every mass set to 25 u, melted the middle of the stack at 5000 K, held it at 3200 K for 4.5 ps, cooled it to 1400 K in 9 ps and then to 100 K, and relaxed it. r²SCAN in our DFT code at 500 eV (PAW, Γ point, dipole correction) then relaxed it for up to 12 steps, towards 0.12 eV/Å. Atoms tagged 0 stayed where the potentials put them, and those tagged 2 moved as one body. The undoped stacks' and crystalline oxides' values were calculated beforehand in our DFT code, with the same PAW files. A threshold shift is the vacuum step of a blank, which is the same stack with a layer of HfO₂, less this stack's. The learned potential is poor for open 4f shells, so it melted Y in place of Dy, and only the DFT relaxation tells the two apart. There Dy is trivalent, with its 4f electrons held in the core, so their levels are left out of the gap.", "check_against_measurements": "This method missed its check: for six elements, differences between mean shifts were 0.32 V off, where 0.25 was allowed and predicting no change gives 0.44. That supports a large change's direction, and not its size. The other quantities are unchecked. No measured shift was compared for Ba. Measured with Dy alone, in other stacks: about −0.25 V from a 1 nm cap, of which an unknown share reached the interface (Van Elshocht et al., Journal of Vacuum Science and Technology B 27, 209, 2009).", "limits": "There is no silicon channel, gate metal or fixed charge, and the layer was put at the interface by hand. The potentials have no explicit long-range electrostatics. PET-MAD's energies favour large dipoles more than r²SCAN's do, so it probably exaggerates differences between layers. The slab's free faces can set its gap. The melt's height is fixed by an assumed volume for each oxide, which the added thickness mostly repeats.", "note": "This is one small glass. Its step scatters from glass to glass by 0.6 to 1.2 V, depending on the layer, so only the mean of many is a prediction. A state's shares are as our DFT code divides it among the atoms, and another division would give other shares.", "caution": "Some of these results are doubtful; see the notes after them.", "zero_of_the_shifts": "The blank only adds HfO₂ to HfO₂, which should shift nothing, yet its vacuum step lies 0.26 ± 0.05 V from that of the stack with no layer, for an unknown cause. So the zero of these shifts is unsure by about that much, and those from the blank were mostly more negative than the measured ones.", "threshold_shift_of_all_cells_V": {"mean": -0.98, "standard_error": 0.08, "cells": 128, "mean_from_the_stack_with_no_layer": -0.715}, "r2SCAN": {"vacuum_step_hafnia_less_silica_eV": -1.293, "slab_gap_eV": 3.716, "highest_filled_state_shares": {"O": 0.95, "Si": 0.02, "Hf": 0.01, "Ba": 0.0, "Dy": 0.02}, "lowest_empty_state_shares": {"O": 0.39, "Si": 0.0, "Hf": 0.6, "Ba": 0.0, "Dy": 0.0}, "threshold_shift_V": -0.537, "largest_force_left_eV_per_angstrom": 0.038, "dopants": {"Ba": {"effective_coordination_number": 4.76, "oxygen_bond_angstrom": 2.667, "share_of_its_oxygens_on_Si": 0.53, "share_of_its_oxygens_on_Hf": 0.53}, "Dy": {"effective_coordination_number": 4.94, "oxygen_bond_angstrom": 2.227, "share_of_its_oxygens_on_Si": 0.47, "share_of_its_oxygens_on_Hf": 0.58}}, "Si_O_Si_bridges": 41, "oxygens_on_one_Si": 14, "O_O_bonds": 0}, "structure_from_the_learned_potentials": {"cell_angstrom": [10.5, 10.5, 29.0], "elements": "O O Si O O Si O O O O Si Si O Si O O Si Si Si O Si O O O Si Si O O O O Si Si O O O O Si O O O O O Si O Si Si O Si O O O O Si O O O O O O O O Si O Si Si Si O O Si O O O O O Hf O O O O O O Hf Hf Hf Hf O Hf Hf O O O O O O O Hf O Hf O O O O O O Hf O Hf Hf O O Hf O Hf O O O O O Hf Hf Hf O O Hf O O O Hf O O O Hf Hf O O Hf O O O O Hf Hf O O O Ba Dy Ba O O O Ba O O Dy Ba O O O Dy O Dy", "tags": "100111001101111001110010100101000110100000010100001100010110011111110101211221212111122111112222212112211222112221221111111122221112212212112222111111111111111111", "positions_angstrom": [[8.843, 3.618, 11.945], [4.109, 6.675, 7.179], [1.584, 4.051, 7.702], [0.748, 7.943, 10.134], [7.329, 5.667, 10.888], [10.485, 9.256, 13.197], [2.352, 7.379, 5.426], [8.678, 5.124, 7.319], [9.59, 8.906, 14.501], [8.941, 3.437, 9.419], [1.629, 8.667, 6.146], [8.564, 5.252, 11.906], [2.081, 6.116, 11.228], [1.279, 9.134, 9.204], [3.387, 5.719, 13.397], [1.655, 8.47, 7.773], [7.398, 9.168, 8.235], [2.344, 4.112, 16.379], [9.26, 10.184, 10.438], [0.768, 7.77, 12.817], [3.836, 0.393, 6.004], [2.869, 3.189, 7.234], [2.968, 5.6, 16.305], [0.127, 3.354, 7.538], [2.064, 3.098, 10.384], [7.943, 5.652, 5.955], [7.91, 9.407, 5.135], [0.013, 10.198, 9.391], [6.96, 10.434, 7.315], [1.264, 4.046, 15.144], [5.672, 6.67, 7.599], [6.789, 10.482, 5.694], [5.194, 10.15, 5.454], [2.896, 1.883, 9.773], [3.357, 2.856, 16.25], [5.534, 3.272, 6.36], [0.731, 6.942, 11.378], [0.074, 8.82, 5.658], [6.182, 8.06, 8.294], [6.534, 6.389, 6.268], [7.602, 4.289, 5.083], [2.514, 9.981, 5.752], [3.943, 3.288, 6.005], [2.646, 9.86, 9.615], [9.007, 8.393, 5.861], [6.857, 8.589, 16.59], [3.984, 0.674, 7.61], [2.973, 6.073, 6.173], [8.116, 2.613, 6.986], [3.692, 1.853, 5.25], [0.595, 2.593, 10.922], [1.79, 4.247, 9.293], [9.042, 3.619, 7.834], [3.614, 4.779, 5.351], [7.008, 1.477, 5.05], [4.687, 5.613, 10.985], [8.846, 6.849, 5.308], [2.88, 3.722, 11.647], [8.237, 5.756, 13.369], [8.65, 8.45, 7.459], [5.913, 5.393, 8.567], [3.697, 0.557, 9.229], [8.815, 1.233, 10.807], [9.489, 2.726, 10.759], [3.341, 5.322, 11.87], [5.987, 4.965, 10.186], [9.92, 5.99, 11.329], [6.056, 3.398, 10.401], [7.038, 2.917, 5.82], [7.914, 9.57, 9.725], [1.665, 5.462, 6.924], [5.046, 0.352, 10.038], [0.409, 6.014, 23.944], [6.657, 2.82, 20.339], [2.432, 3.864, 19.716], [8.049, 7.755, 21.935], [5.328, 0.76, 22.13], [0.868, 0.043, 13.347], [8.093, 2.503, 23.889], [6.743, 9.14, 19.83], [0.403, 2.514, 23.949], [5.89, 0.743, 14.569], [1.808, 7.827, 19.927], [8.382, 3.647, 19.474], [5.573, 4.598, 19.813], [0.402, 9.516, 23.95], [6.801, 4.254, 23.517], [8.356, 7.796, 19.639], [9.284, 9.583, 20.305], [4.245, 6.127, 20.365], [6.553, 2.307, 15.671], [6.611, 6.49, 19.587], [8.049, 4.252, 21.931], [8.093, 9.5, 23.895], [5.328, 4.26, 22.126], [1.551, 7.765, 23.521], [0.078, 0.762, 22.133], [10.42, 0.642, 19.466], [2.799, 7.771, 21.934], [3.932, 2.565, 20.403], [9.34, 4.048, 17.778], [8.049, 0.751, 21.937], [5.328, 7.763, 22.129], [9.712, 2.481, 20.369], [5.11, 7.892, 19.462], [0.076, 7.764, 22.134], [4.213, 2.51, 22.416], [6.799, 7.755, 23.52], [7.004, 0.175, 13.064], [4.082, 4.193, 18.59], [1.549, 0.764, 23.524], [8.098, 5.999, 23.89], [9.464, 2.509, 22.418], [5.247, 0.947, 18.86], [5.652, 2.508, 23.944], [2.844, 9.516, 23.894], [1.885, 8.359, 15.853], [1.48, 9.838, 19.959], [3.217, 0.665, 19.66], [0.098, 5.581, 18.234], [3.492, 9.128, 16.708], [10.384, 0.097, 17.597], [3.164, 7.883, 18.531], [6.887, 0.761, 19.953], [2.8, 4.262, 21.931], [2.85, 6.015, 23.885], [2.847, 2.518, 23.892], [9.466, 6.008, 22.418], [1.484, 5.728, 19.838], [8.238, 1.414, 18.704], [1.605, 1.978, 19.526], [9.462, 9.511, 22.421], [6.798, 0.755, 23.521], [5.425, 8.444, 17.467], [5.656, 6.008, 23.94], [4.216, 6.011, 22.412], [6.686, 4.129, 18.196], [0.078, 4.259, 22.132], [9.13, 5.72, 19.89], [0.033, 7.671, 18.844], [1.554, 4.262, 23.519], [4.212, 9.512, 22.419], [5.651, 9.508, 23.947], [2.799, 0.769, 21.937], [4.13, 9.442, 20.386], [9.036, 1.59, 16.094], [10.297, 8.605, 16.601], [7.136, 8.099, 12.985], [9.475, 9.361, 11.824], [4.356, 10.128, 15.224], [2.986, 0.157, 17.748], [7.86, 5.266, 15.817], [10.378, 6.374, 16.424], [1.515, 4.087, 17.842], [6.132, 1.508, 11.432], [2.457, 1.93, 13.832], [6.776, 7.496, 15.426], [4.892, 1.759, 13.175], [7.118, 10.085, 16.045], [1.74, 6.315, 14.763], [8.116, 8.129, 17.615], [5.191, 2.589, 17.342]]}, "structure_after_r2SCAN": {"cell_angstrom": [10.5, 10.5, 29.0], "elements": "O O Si O O Si O O O O Si Si O Si O O Si Si Si O Si O O O Si Si O O O O Si Si O O O O Si O O O O O Si O Si Si O Si O O O O Si O O O O O O O O Si O Si Si Si O O Si O O O O O Hf O O O O O O Hf Hf Hf Hf O Hf Hf O O O O O O O Hf O Hf O O O O O O Hf O Hf Hf O O Hf O Hf O O O O O Hf Hf Hf O O Hf O O O Hf O O O Hf Hf O O Hf O O O O Hf Hf O O O Ba Dy Ba O O O Ba O O Dy Ba O O O Dy O Dy", "tags": "100111001101111001110010100101000110100000010100001100010110011111110101211221212111122111112222212112211222112221221111111122221112212212112222111111111111111111", "positions_angstrom": [[8.92, 3.602, 11.93], [4.109, 6.675, 7.179], [1.584, 4.051, 7.702], [0.749, 7.931, 10.083], [7.457, 5.636, 10.777], [10.46, 9.193, 13.103], [2.352, 7.379, 5.426], [8.678, 5.124, 7.319], [9.543, 8.87, 14.385], [8.962, 3.405, 9.414], [1.629, 8.667, 6.146], [8.678, 5.24, 11.819], [2.239, 6.21, 11.159], [1.27, 9.144, 9.187], [3.485, 5.734, 13.363], [1.655, 8.47, 7.773], [7.398, 9.168, 8.235], [2.377, 4.04, 16.179], [9.262, 10.17, 10.408], [0.771, 7.727, 12.741], [3.836, 0.393, 6.004], [2.869, 3.189, 7.234], [2.958, 5.544, 16.18], [0.127, 3.354, 7.538], [2.111, 3.113, 10.362], [7.943, 5.652, 5.955], [7.91, 9.407, 5.135], [-0.007, 10.189, 9.342], [6.96, 10.434, 7.315], [1.333, 3.985, 14.917], [5.672, 6.67, 7.599], [6.789, 10.482, 5.694], [5.194, 10.15, 5.454], [2.972, 1.912, 9.764], [3.4, 2.792, 16.042], [5.534, 3.272, 6.36], [0.818, 6.912, 11.304], [0.074, 8.82, 5.658], [6.182, 8.06, 8.294], [6.534, 6.389, 6.268], [7.602, 4.289, 5.083], [2.514, 9.981, 5.752], [3.943, 3.288, 6.005], [2.614, 9.895, 9.623], [9.007, 8.393, 5.861], [6.82, 8.523, 16.365], [3.984, 0.674, 7.61], [2.973, 6.073, 6.173], [8.116, 2.613, 6.986], [3.692, 1.853, 5.25], [0.652, 2.559, 10.883], [1.806, 4.265, 9.285], [9.042, 3.619, 7.834], [3.614, 4.779, 5.351], [7.008, 1.477, 5.05], [4.819, 5.604, 11.006], [8.846, 6.849, 5.308], [2.911, 3.77, 11.611], [8.338, 5.813, 13.248], [8.65, 8.45, 7.459], [5.913, 5.393, 8.567], [3.704, 0.548, 9.222], [8.866, 1.216, 10.811], [9.546, 2.702, 10.741], [3.437, 5.343, 11.839], [6.071, 4.941, 10.155], [10.08, 5.868, 11.231], [6.133, 3.376, 10.34], [7.038, 2.917, 5.82], [7.889, 9.599, 9.717], [1.665, 5.462, 6.924], [5.057, 0.278, 9.999], [0.353, 5.912, 23.699], [6.609, 2.724, 20.088], [2.383, 3.756, 19.481], [7.994, 7.653, 21.69], [5.273, 0.658, 21.886], [0.84, -0.012, 13.217], [8.038, 2.401, 23.645], [6.705, 9.041, 19.595], [0.348, 2.412, 23.704], [5.899, 0.682, 14.402], [1.763, 7.727, 19.694], [8.337, 3.568, 19.239], [5.52, 4.508, 19.573], [0.346, 9.415, 23.706], [6.746, 4.152, 23.272], [8.314, 7.692, 19.399], [9.237, 9.484, 20.066], [4.202, 6.033, 20.124], [6.559, 2.264, 15.474], [6.57, 6.406, 19.329], [7.994, 4.15, 21.687], [8.038, 9.398, 23.651], [5.273, 4.158, 21.882], [1.496, 7.663, 23.276], [0.023, 0.66, 21.888], [10.384, 0.545, 19.252], [2.743, 7.669, 21.69], [3.89, 2.462, 20.159], [9.293, 3.955, 17.537], [7.993, 0.65, 21.692], [5.273, 7.661, 21.884], [9.653, 2.387, 20.13], [5.072, 7.806, 19.219], [0.021, 7.662, 21.89], [4.158, 2.408, 22.171], [6.744, 7.653, 23.275], [7.031, 0.103, 12.925], [4.041, 4.088, 18.362], [1.494, 0.662, 23.28], [8.043, 5.897, 23.645], [9.409, 2.407, 22.174], [5.206, 0.814, 18.642], [5.597, 2.406, 23.699], [2.789, 9.414, 23.65], [1.853, 8.284, 15.654], [1.436, 9.735, 19.732], [3.176, 0.56, 19.42], [0.07, 5.469, 17.987], [3.461, 9.06, 16.488], [10.365, 0.009, 17.392], [3.118, 7.809, 18.299], [6.854, 0.655, 19.72], [2.744, 4.161, 21.686], [2.794, 5.913, 23.64], [2.791, 2.416, 23.648], [9.411, 5.907, 22.173], [1.451, 5.623, 19.593], [8.18, 1.308, 18.462], [1.558, 1.874, 19.299], [9.407, 9.41, 22.177], [6.742, 0.653, 23.277], [5.391, 8.379, 17.238], [5.6, 5.906, 23.696], [4.161, 5.909, 22.168], [6.647, 4.052, 17.965], [0.023, 4.157, 21.888], [9.091, 5.613, 19.664], [-0.014, 7.562, 18.616], [1.498, 4.16, 23.274], [4.156, 9.41, 22.175], [5.596, 9.406, 23.703], [2.744, 0.667, 21.693], [4.079, 9.338, 20.148], [9.05, 1.507, 15.887], [10.278, 8.509, 16.426], [7.062, 8.033, 12.748], [9.46, 9.279, 11.738], [4.323, 10.106, 15.024], [2.925, 0.081, 17.511], [7.694, 5.188, 15.619], [10.376, 6.276, 16.204], [1.483, 3.958, 17.604], [6.208, 1.457, 11.308], [2.489, 1.828, 13.68], [6.699, 7.461, 15.178], [4.933, 1.717, 13.001], [7.082, 10.036, 15.883], [1.731, 6.251, 14.619], [8.071, 8.024, 17.374], [5.206, 2.47, 17.162]]}, "notes_on_the_results": {"known_limit": "Where our DFT code holds a lanthanide's 4f shell in the core, it uses pslibrary's PAW files with an added f projector. That projector was set by agreement with VASP, so a repeat in VASP isn't wholly independent. "}, "run_times": ["melt and quench of 2 cells with the learned potential PET-MAD, 64 runs (162 atoms): 2,044 to 5,319 s each on 4 vCPUs (AMD EPYC, Intel Xeon).", "r²SCAN relaxation in our DFT code, 128 runs (162 atoms): 120 to 1,355 s each on 16 vCPUs (AMD EPYC, Intel Xeon).", "HSE06 single point in our DFT code, 4 runs (162 atoms): 487 to 841 s each on 16 vCPUs (AMD EPYC)."]}